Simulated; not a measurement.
{"formula": "CoVO4", "space_group": "C2/m", "property": "phonon spectrum", "method": {"name": "harmonic phonons by finite displacements in r²SCAN+U", "program": "The DFT code for the forces and phonopy 4.13 for the interpolation, with our own scripts for the force constants and sums", "known_error": "In our tests of r²SCAN on insulators without moments, the highest optical frequency at Γ, without any longitudinal shift, was typically 1.3% from the measured one (91 crystals) and the entropy at 298 K 1.2% (62), with nine in ten within about 6 and 4%, but one soft polar mode was 30% too low."}, "notes": ["The force constants are from frozen waves at 6 distinct wavevectors, on a superlattice that is at least 7 Å across.", "The LO–TO splitting is from Born charges and ε∞ found by perturbation theory with r²SCAN+U.", "The optical frequencies at Γ are without the shift of the longitudinal modes.", "On a superlattice under 10 Å across the displacements may be off by 5% or more, since it has few of the long waves on which they rest.", "The sums over the modes are given whether or not the crystal survives to each temperature, and leave out anharmonicity and thermal expansion.", "An instability between the calculated wavevectors could be missed, as could a weak one to a uniform strain.", "The Debye temperature is that of a Debye spectrum with the same mean frequency, and can lie far from the usual one, which rests on the sound waves.", "The dispersion's lines are in the reciprocal axes of the conventional cell, and run from Γ up to the wave that doubles the primitive cell. A point with * is interpolated, which is least sure for the lowest branches, and can make a real mode imaginary. At ζ = 0 the longitudinal modes have their shift for that direction. On a superlattice under 10 Å across, a low mode with * can be off by half or more, as one was in our test of HfVGe.", "Wavevectors q are in the reciprocal axes of the conventional cell.", "The remaining notes are on the crystal's structure and ground state.", "In a compound of low-spin Fe, Co or Ni without moments, the gap in r²SCAN+U can be too wide as well as too narrow."], "structure": {"cell": {"a": 11.616, "b": 3.671, "c": 6.273, "beta": 107.87}, "sites": [["Co", "4i", 0.2071, 0, 0.3221], ["V", "4i", 0.1023, 0, 0.7349], ["O", "4i", 0.0506, 0, 0.3465], ["O", "4i", 0.147, 0, 0.0087], ["O", "4i", 0.2604, 0, 0.6405], ["O", "4i", 0.3673, 0, 0.3121]], "relaxed_in": "r²SCAN+U (U = 2.3 eV on Co and 1 eV on V)", "starting_structure": "a calculated one from the Alexandria database"}, "values": {"has_imaginary_modes": false, "highest_frequency_cm-1": 1041, "optical_frequencies_at_gamma_cm-1": [142, 171, 188, 217, 236, 246, 266, 302, 317, 322, 331, 336, 343, 352, 379, 400, 436, 447, 481, 509, 524, 540, 544, 555, 558, 571, 596, 691, 722, 875, 882, 967, 984], "highest_longitudinal_frequency_at_gamma_cm-1": 1041, "frequencies_at_zone_boundary_cm-1": {"q = (0, 0, 1/2)": [82, 87, 127, 159, 177, 183, 199, 213, 241, 241, 280, 286, 303, 342, 342, 364, 378, 383, 413, 430, 461, 481, 506, 533, 539, 548, 553, 567, 573, 606, 687, 722, 867, 884, 982, 1039], "q = (1, 0, 0)": [91, 109, 129, 169, 171, 196, 231, 239, 270, 297, 309, 312, 313, 323, 323, 330, 340, 345, 378, 411, 445, 483, 517, 523, 537, 547, 558, 569, 585, 628, 691, 722, 884, 959, 974, 980], "q = (1, 0, 1/2)": [115, 123, 127, 128, 171, 200, 212, 245, 248, 277, 286, 310, 312, 329, 337, 342, 359, 361, 398, 407, 441, 462, 518, 537, 538, 542, 556, 586, 600, 602, 688, 723, 859, 907, 988, 1010], "q = (1/2, 1/2, 1/2)": [137, 153, 169, 193, 204, 224, 257, 277, 281, 308, 323, 346, 355, 359, 374, 384, 419, 421, 426, 436, 452, 455, 461, 469, 535, 536, 556, 563, 682, 696, 760, 764, 859, 890, 981, 986], "q = (1/2, 1/2, 0)": [149, 181, 184, 200, 204, 221, 246, 254, 270, 279, 318, 339, 351, 366, 386, 392, 420, 424, 431, 441, 448, 464, 465, 473, 532, 532, 556, 567, 670, 708, 760, 765, 882, 891, 966, 976]}, "dispersion_cm-1": {"(ζ, 0, 0)": {"ζ = 0": [0, 0, 0, 142, 171, 188, 217, 236, 246, 275, 302, 317, 322, 331, 336, 352, 352, 380, 400, 438, 447, 481, 509, 524, 542, 544, 555, 567, 571, 618, 691, 722, 882, 962, 977, 984], "ζ = 1/2*": [57, 66, 129, 138, 178, 181, 221, 246, 256, 279, 304, 308, 318, 330, 331, 342, 352, 363, 396, 430, 432, 484, 514, 523, 539, 546, 557, 569, 577, 624, 691, 722, 883, 960, 975, 982], "ζ = 1": [91, 109, 129, 169, 171, 196, 231, 239, 270, 297, 309, 312, 313, 323, 323, 330, 340, 345, 378, 411, 445, 483, 517, 523, 537, 547, 558, 569, 585, 628, 691, 722, 884, 959, 974, 980]}, "(0, ζ, 0)": {"ζ = 0": [0, 0, 0, 142, 171, 217, 236, 246, 249, 266, 305, 317, 321, 331, 336, 343, 364, 379, 400, 436, 447, 481, 509, 540, 544, 555, 558, 571, 596, 668, 722, 767, 875, 882, 967, 984], "ζ = 1/2*": [164, 177, 180, 206, 207, 219, 224, 258, 266, 282, 319, 339, 351, 366, 389, 402, 414, 417, 435, 442, 443, 460, 469, 479, 530, 533, 557, 568, 670, 708, 759, 765, 883, 890, 966, 976], "ζ = 1": [91, 109, 129, 169, 171, 196, 231, 239, 270, 297, 309, 312, 313, 323, 323, 330, 340, 345, 378, 411, 445, 483, 517, 523, 537, 547, 558, 569, 585, 628, 691, 722, 884, 959, 974, 980]}, "(0, 0, ζ)": {"ζ = 0": [0, 0, 0, 142, 171, 188, 217, 236, 246, 277, 302, 317, 322, 331, 336, 349, 352, 381, 400, 443, 447, 481, 509, 524, 544, 549, 555, 565, 571, 611, 691, 722, 882, 893, 984, 1041], "ζ = 1/4*": [51, 54, 112, 137, 171, 185, 195, 232, 252, 274, 276, 294, 316, 341, 344, 357, 366, 368, 418, 427, 461, 480, 506, 528, 542, 549, 554, 566, 571, 609, 689, 722, 877, 886, 983, 1040], "ζ = 1/2": [82, 87, 127, 159, 177, 183, 199, 213, 241, 241, 280, 286, 303, 342, 342, 364, 378, 383, 413, 430, 461, 481, 506, 533, 539, 548, 553, 567, 573, 606, 687, 722, 867, 884, 982, 1039]}}, "density_of_states": {"bin_width_cm-1": 100, "percent_of_modes": [1, 11, 16, 20, 17, 14, 5, 5, 5, 6, 1]}, "mean_frequency_cm-1": 453, "mean_frequency_by_element_cm-1": {"Co": 348, "V": 376, "O": 499}, "debye_temperature_of_the_mean_frequency_K": 869, "widest_gap_cm-1": 88, "branch_groups": [{"branches": 32, "range_cm-1": [0, 767], "kinetic_energy_percent": {"O": 65, "Co": 19, "V": 17}}, {"branches": 4, "range_cm-1": [855, 1041], "kinetic_energy_percent": {"O": 83, "V": 16}}], "zero_point_energy_meV_per_atom": 84.3, "vibrational_free_energy_meV_per_atom": {"50 K": 84, "100 K": 84, "200 K": 78, "298 K": 67, "600 K": 0, "1000 K": -142}, "vibrational_entropy_J_per_K_mol_atoms": {"50 K": 0.4, "100 K": 2.2, "200 K": 8.0, "298 K": 13.9, "600 K": 27.9, "1000 K": 39.7}, "isochoric_heat_capacity_J_per_K_mol_atoms": {"50 K": 1.1, "100 K": 4.9, "200 K": 12.4, "298 K": 17.0, "600 K": 22.2, "1000 K": 23.9}, "isochoric_specific_heat_at_298_K_J_per_g_K": 0.585, "mean_on_site_force_constant_N_per_m": {"Co": 492, "V": 584, "O": 289}, "rms_displacement_along_one_axis_at_298_K_Å": {"Co": 0.051, "V": 0.056, "O": 0.074}, "rms_displacement_along_one_axis_at_0_K_Å": {"Co": 0.032, "V": 0.035, "O": 0.053}, "rms_displacement_by_axis_at_298_K_Å": {"Co": {"a": 0.051, "b": 0.048, "c": 0.053}, "V": {"a": 0.051, "b": 0.059, "c": 0.056}, "O": {"a": 0.073, "b": 0.073, "c": 0.075}}}, "ground_state": {"method": "r²SCAN+U", "program": "dft", "energy_above_hull_meV_per_atom": 38, "magnetic_order": "none"}, "notes_on_the_results": {"notes": ["The zone's boundary is listed only where a wave doubles the cell. The softest mode there has 41% of its kinetic energy on V, 31% on O and 29% on Co, and moves the atoms mostly along b."]}, "run_times": {"this_property": ["r²SCAN+U single point (12 atoms, 240 k-points): 15 s on 4 vCPUs (AMD EPYC).", "r²SCAN+U single point, 96 runs: from 9 s (12 atoms, 240 k-points) to 41 s (24 atoms, 120 k-points) on 16 vCPUs, summing to 34 min.", "r²SCAN+U DFPT permittivity and Born charges with their ground state (12 atoms, 135 k-points, further k-points of its own for the field's response): 31 s on 16 vCPUs (AMD EPYC).", "phonopy, phonon spectrum and thermal properties from given force constants (12 atoms): 6 s on 4 vCPUs (AMD EPYC).", "phonopy, phonon density of states from given force constants (12 atoms): 4 s on 4 vCPUs (AMD EPYC).", "phonopy, phonon dispersion from given force constants (12 atoms): 2 s on 4 vCPUs (AMD EPYC).", "Together these used 9.2 vCPU-hours."]}}